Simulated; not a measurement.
{"property": "binding of a point defect to a dislocation", "host": "InP", "host_structure": "zinc-blende", "dislocation": "perfect 60° dislocation", "burgers_vector": "1/2⟨110⟩, 4.18 Å long", "line": "⟨110⟩", "glide_plane": "{111}", "core": "P core", "form": "glide set, with a 5/7 ring and a single period (rings as seen along the line)", "defect": "C in place of In", "series": ["Substitutes for In, and its vacancy, at the perfect 60° dislocation (P core) in InP, by defect", "C in place of In at the dislocations of InP, by dislocation"], "definition": "The defect's energy in the perfect crystal less that at its best place found at the core, each over the same cell without it, so that a positive value means attraction. The defect is defined by the atoms added and removed, and may take any shape. The main value has the Fermi level 63% of the way up each method's own gap, which is about as near to the middle as the clean cores stay neutral in HSE06, and on each side the charge that HSE06 makes stable there, among those found. The cores' own bands keep their filling. The guest has left its site and is bonded to In, as when it changes places with a neighbour, both at the core and in the perfect crystal. No start had the guest and that neighbour far apart, which may be lower still.", "cell": "A periodic cell of 576 atoms, 16.7 Å long along the line, has two straight dislocations of opposite sign. Each lies 20 Å from the nearest other, and the cell was strained to cancel its mean stress, except along the line. They were begun undissociated, and the cell is too small for widely split partials. The two cores are chemically unlike, and can carry opposite charges, which shifts each one's electrostatic potential. One dislocation takes the defect.", "method": "Plane-wave PAW DFT in our DFT code, at 0 K, with no vibrations or spin–orbit coupling. Every run has a cutoff of 330 eV (the middle of its fade, and below the program's default for many elements) and Gaussian smearing of 0.01 eV. r²SCAN relaxed the structures, at its own lattice. The values in HSE06 and a dielectric-dependent r²SCAN hybrid (10.3% exact exchange, which is 1/ε∞ in r²SCAN) are single points on those. Each supercell's energy follows our DFT code's search for lower electronic states, magnetic ones included. The reference is a perfect supercell of 576 atoms with the same length along the line. Forces are under 0.02 eV/Å, at the k-point (¼, ¼, ¼). Charged cells have Kumagai and Oba's correction, with r²SCAN's static permittivity (a mean of 12.7), and the two cells are aligned by the potential at the atoms farthest from the cores. A charge counts only where our own test finds its carriers bound to the defect, and not spread through the cell or along a core. A carrier that only a hybrid's own relaxation would trap is missed.", "search": "At the core the learned potential PET-MAD made 57 relaxations, from unlike sites and from random leaps. At each charge of the main search another learned potential relaxed 37 starts. DFT relaxed 33 structures: the lowest of those and some sites picked for their strain or bonding, and at other charges its own lowest and some with a bond opened, and some in which the guest had changed places with a neighbour, on selected bonds only. The perfect crystal was searched likewise, with 15 in DFT, some from such a change of places.", "known_errors": "This kind of calculation missed its small check against measurements. In Si, r²SCAN binds neutral O 44% and neutral B 90% more strongly than measured, and neutral Au 53% more weakly, though measurements average over sites. A weaker check of sites, mostly against images of nitride alloys, passed with 9 of 10: in eight cases in GaN, AlN and diamond (four from one experiment) r²SCAN puts the solute on the observed side of the core, as its size alone would, and in GaN it picks the dislocation that gathers more Al, but not the one that gathers more Mg. Binding energies in other hosts, and the charge levels, are unchecked. In 15 repeats, a cell with 1.8 times the atoms changed r²SCAN's binding by 0.025 eV (3%) on average, and by up to 0.08 eV (20%) for a charged dopant in GaAs. In 5, a longer line changed it by 0.016 eV (1%) on average. In 29 random cases, two searches from different seeds, one twice as wide and neither with exchanges of atoms, gave main values within 0.05 eV in 25. For a vacancy and an interstitial in SiC they differed by 0.6 and 0.7 eV (19 and 66%). In 6 cases the energy at some charge differed by over 0.1 eV, so the other charges and the levels are less sure. On 67 bindings in 14 semiconductors, r²SCAN in VASP differed by 0.024 eV (2%) on average, and at most by 0.18 eV (43%), for Cu in InP. That leaves out five in which VASP ended in another spin state, and those in which it gave no value. In 58 tests of r²SCAN, PBEsol and RPBE on small cells, these settings gave forces within 0.5% of those at 600 eV with the default cores.", "doubts": ["A charged defect's binding here includes the electrostatic potential of a charged line, which depends on the distance to the other core, and in a real crystal on its screening."], "charge": {"at_the_core": 1, "in_the_perfect_crystal": 1}, "binding_energy_eV": {"r²SCAN": 1.96, "HSE06": 2.1, "dielectric-dependent r²SCAN hybrid": 2.07}, "agreement": "All find attraction. They span 0.14 eV, or 7% of their mean size.", "by_charge": {"+1": {"r²SCAN at the core": "1 P + 3 In at 1.76–2.33 Å, 0.0 μB", "r²SCAN in the perfect crystal": "1 P + 3 In at 1.79–2.36 Å, 0.0 μB", "binding_eV": {"r²SCAN": 1.96, "HSE06": 2.1}}, "0": {"r²SCAN at the core": "3 P at 1.79–1.80 Å, 1.0 μB, but not stable while the clean core is neutral, so the core itself may hold these carriers", "r²SCAN in the perfect crystal": "3 P at 1.86 Å, 1.0 μB"}, "−1": {"r²SCAN at the core": "3 P at 1.76–1.79 Å, 0.0 μB, but not stable while the clean core is neutral, so the core itself may hold these carriers", "r²SCAN in the perfect crystal": "3 P at 1.83 Å, 0.0 μB"}, "−2": {"r²SCAN at the core": "not calculated", "r²SCAN in the perfect crystal": "leaves electrons in a band"}, "−3": {"r²SCAN at the core": "changes the other dislocation's bonds, probably by passing carriers to it", "r²SCAN in the perfect crystal": "leaves electrons in a band"}}, "charge_levels": {"about": "Transitions between the charges that count, in eV above the perfect crystal's valence edge, so with no shallow, hydrogen-like ones. HSE06 has only the charges that r²SCAN makes stable, or nearly so, in or near its gap, at the core or in the crystal. The core's are given only within the window in which the clean core stays neutral, as judged by the clean array's bands and by opening or forming a bond to trap two carriers, with like trials of one.", "r²SCAN": {"crystal's_gap": 1.03, "in_the_perfect_crystal": {"+1/0": 0.95}, "window": [0.53, 0.89], "at_the_core": "none found", "binding_eV_with_the_Fermi_level_at_the_window's_ends": [1.96, 1.96]}, "HSE06": {"crystal's_gap": 1.36, "in_the_perfect_crystal": {"+1/0": 1.19, "0/−1": 1.28}, "window": [0.81, 1.2], "at_the_core": "none found", "binding_eV_with_the_Fermi_level_at_the_window's_ends": [2.1, 2.09]}}, "by_place": {"about": "r²SCAN's binding at each unlike place that it relaxed, with the charge +1 there and in the perfect crystal. In the crystal the guest has changed places with a neighbour, so a place where it has kept its site is omitted, unless that is the best. Where the guest has left its site, x and y are its own, and the volume is that site's.", "columns": ["x from the core's middle (Å)", "y", "the clean site's volume (% over the crystal's)", "nearest atoms", "binding (eV)"], "rows": [[-0.3, -3.4, -6.5, "1 P + 3 In at 1.76–2.33 Å", 1.96], [1.1, -0.7, -6.5, "2 P + 1 In at 1.73–2.24 Å", 1.54], [2.6, -3.2, -6.5, "1 P + 3 In at 1.77–2.34 Å", 1.53], [2.6, -3.2, -6.5, "1 P + 3 In at 1.79–2.35 Å", 1.47], [0.8, 0.1, -2.5, "2 P + 2 In at 1.82–2.40 Å", 0.87], [-1.0, 0.0, -2.5, "2 P + 2 In at 1.82–2.38 Å", 0.78], [-0.8, 0.1, -2.5, "2 P + 2 In at 1.78–2.38 Å", 0.66], [-1.2, -0.2, -2.5, "2 P + 1 In at 1.71–2.24 Å", 0.58]]}, "structures_in_r²SCAN": {"about": "Of the main states. Atoms are given in Å from the guest, with z along the line, and at the core y normal to {111}. The crystal's nearest neighbours are 2.56 Å apart. A Löwdin charge depends on its basis, and suits only a comparison of the two places.", "clean_core": {"period_ang": 4.18, "in_8.35_ang_of_line": {"rings_of_3_4_5_or_7_atoms": {"5": 2, "7": 6}, "atoms_without_their_four_usual_neighbours": {"P bonded to 2 In and 1 P": 2, "P bonded to 3 In and 1 P": 2}}, "shortest_and_longest_bonds_ang": {"In–P": [2.49, 2.72], "P–P": [2.21, 2.21]}, "least_and_greatest_bond_angle_deg": [83, 136]}, "at_the_core": {"ang_from_the_core's_middle": 3.4, "side": "the extra half-plane's (compressed)", "clean_site's_Voronoi_volume_percent_over_the_crystal's": -6.5, "clean_site's_neighbours": {"P": 4}, "electron's_potential_energy_at_the_clean_site_over_the_far_atoms'_eV": 0.39, "nearest_atoms": "1 P + 3 In at 1.76–2.33 Å", "ang_off_its_site": 2.17, "host_atoms_that_moved_over_0.3_bonds": 1, "Lowdin_charge_e": -0.84, "moment_added_to_the_cell_muB": 0.0, "charge_correction_eV": 0.06, "shape": "The guest has left its site and is bonded to In, as when it changes places with a neighbour. The clean site is the one that it has left.", "atoms": ["C 0.00 0.00 0.00", "P 1.60 0.71 -0.20", "In -1.22 0.73 -1.73", "In -0.22 -2.23 -0.02", "In -1.06 0.80 1.92", "P 1.33 2.96 -0.32", "P 2.85 0.20 1.60", "P 2.86 0.11 -2.03", "P -0.58 3.21 -1.40", "P 0.82 -3.27 2.03", "P 0.83 -3.31 -2.09", "P -0.38 -0.07 -4.00", "P -3.67 0.15 -1.77", "P -2.60 -3.14 0.11", "P -3.54 0.20 2.26", "P -0.37 -0.04 4.21", "P -0.56 3.29 2.60", "In 3.16 -2.39 1.82", "In 1.87 1.02 3.98", "In 3.17 -2.43 -2.26"]}, "in_the_perfect_crystal": {"nearest_atoms": "1 P + 3 In at 1.79–2.36 Å", "ang_off_its_site": 2.15, "host_atoms_that_moved_over_0.3_bonds": 1, "Lowdin_charge_e": -0.81, "moment_added_to_the_cell_muB": 0.0, "charge_correction_eV": 0.06, "shape": "The guest has left its site and is bonded to In, as when it changes places with a neighbour.", "atoms": ["C 0.00 0.00 0.00", "P 0.00 -1.79 0.00", "In 2.13 1.02 0.00", "In -1.06 1.02 1.85", "In -1.06 1.02 -1.85", "P -2.08 -2.80 0.00", "P 1.04 -2.79 1.81", "P 1.04 -2.79 -1.81", "P -3.56 0.43 2.06", "P -3.56 0.43 -2.06", "P 3.56 0.43 -2.06", "P 3.56 0.43 2.06", "P 0.00 0.43 4.12", "P 0.00 0.43 -4.12", "P -1.16 3.64 2.02", "P -1.16 3.64 -2.02", "P 2.34 3.64 0.00"]}}, "run_times": ["r²SCAN relaxation of the host alone in the dipole's cell, with a search for lower electronic states, in our DFT code (576 atoms): 53 s on one H200.", "a search of a defect's sites and shapes, with the learned potential PET-MAD, 2 runs (576 atoms): 316 to 377 s each on 16 vCPUs (AMD EPYC).", "r²SCAN relaxation of the defect in the dipole's cell, with a search for lower electronic states, in our DFT code, 33 runs (576 atoms): 52 to 341 s each on one H100.", "relaxations with a learned potential, and not DFT, 9 runs (576 atoms): 3 to 14 s each on one shared H100.", "r²SCAN relaxation of the host after the guest has left, in the dipole's cell, with a search for lower electronic states, in our DFT code, 6 runs (576 atoms): 55 to 72 s each on one H100.", "HSE06 single point of the defect in the dipole's cell, with a search for lower electronic states, in our DFT code, 3 runs (576 atoms): 124 to 137 s each on one H100.", "HSE06 single point of the host alone in the dipole's cell, with a search for lower electronic states, in our DFT code (576 atoms): 116 s on one H100.", "r²SCAN relaxation of carriers that the clean core traps, in the dipole's cell, with a search for lower electronic states, in our DFT code (576 atoms): 379 s on one H200.", "HSE06 single point of carriers that the clean core traps, in the dipole's cell, with a search for lower electronic states, in our DFT code (576 atoms): 240 s on one H200.", "r²SCAN relaxation of carriers that the clean core traps, in the dipole's cell, with a search for lower electronic states, in our DFT code, 7 runs (576 atoms): 55 to 415 s each on one H100.", "HSE06 single point of carriers that the clean core traps, in the dipole's cell, with a search for lower electronic states, in our DFT code, 2 runs (576 atoms): 127 to 142 s each on one H100.", "dielectric-dependent r²SCAN hybrid single point of the defect in the dipole's cell, with a search for lower electronic states, in our DFT code (576 atoms): 159 s on one H100.", "dielectric-dependent r²SCAN hybrid single point of the host alone in the dipole's cell, with a search for lower electronic states, in our DFT code (576 atoms): 153 s on one H100.", "r²SCAN relaxation of the host alone in the perfect supercell, with a search for lower electronic states, in our DFT code (576 atoms): 46 s on one H100.", "r²SCAN relaxation of the defect in the perfect supercell, with a search for lower electronic states, in our DFT code, 9 runs (576 atoms): 52 to 161 s each on one H200.", "r²SCAN relaxation of the defect in the perfect supercell, with a search for lower electronic states, in our DFT code, 6 runs (576 atoms): 52 to 140 s each on one H100.", "HSE06 single point of the defect in the perfect supercell, with a search for lower electronic states, in our DFT code (576 atoms): 132 s on one H100.", "HSE06 single point of the host alone in the perfect supercell, with a search for lower electronic states, in our DFT code (576 atoms): 111 s on one H200.", "HSE06 single point of the defect in the perfect supercell, with a search for lower electronic states, in our DFT code, 2 runs (576 atoms): 122 s each on one H200.", "dielectric-dependent r²SCAN hybrid single point of the defect in the perfect supercell, with a search for lower electronic states, in our DFT code (576 atoms): 165 s on one H100.", "dielectric-dependent r²SCAN hybrid single point of the host alone in the perfect supercell, with a search for lower electronic states, in our DFT code (576 atoms): 148 s on one H200."]}